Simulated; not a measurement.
{"formula": "CaRuAsF", "space_group": "P4/nmm", "property": "electron–phonon coupling and superconductivity", "method": {"name": "Harmonic phonons and their coupling to the electrons by linear response in r²SCAN, without spin–orbit coupling, and then the isotropic Eliashberg equations, with an assumed μ* of 0.13, the conventional value (arXiv:cond-mat/9604124), which we take at the phonons' root mean square energy", "program": "dft", "known_error": "In our tests on 39 superconductors it gave 0.3 to 5.5 times the measured transition temperature, and typically 1.3 times, on 20 its λ was typically 1.5 times the value inferred from experiment, and a few metals that hardly superconduct, or don't, got transitions of up to 12 K."}, "notes": ["The mesh of phonons stands for a supercell 11 Å wide. The electrons' smearing of 0.4 eV, with which the phonons were calculated, can hide a weak charge-density wave. For the sums over the Fermi surface, the phonons and their coupling were interpolated onto a much denser mesh.", "A transition temperature of zero means that none was found down to 0.1 K."], "values": {"electron_phonon_coupling_lambda": 0.19, "lambda_by_the_element_that_moves": {"Ca": 0.03, "Ru": 0.08, "As": 0.07, "F": 0.01}, "three_lowest_branches_share_of_lambda_percent": 36, "most_strongly_coupled_share_of_the_zone_that_gives_half_of_lambda_percent": 19, "superconducting_temperature_K": 0.0, "superconducting_temperature_at_other_mu_star_K": {"0.10": 0, "0.16": 0}, "superconducting_temperature_anisotropic_K": 0.0, "sommerfeld_coefficient_with_phonon_enhancement_mJ_per_K2_per_mol_of_formula_units": 2.6, "states_of_both_spins_at_fermi_level_per_eV_per_atom": 0.23, "plasma_energy_eV": 2.7, "root_mean_square_fermi_speed_1e6_m_per_s": 0.44, "coupling_weighted_logarithmic_mean_phonon_energy_meV": 16, "coupling_weighted_root_mean_square_phonon_energy_meV": 21, "lambda_times_mean_square_phonon_energy_meV2": 84, "phonon_energy_below_which_half_of_lambda_lies_meV": 18, "highest_phonon_energy_meV": 40}, "structure": {"origin_choice": 2, "cell": {"a": 4.053, "c": 8.082}, "sites": [["Ca", "2c", 0.25, 0.25, 0.3492], ["Ru", "2a", 0.75, 0.25, 0], ["As", "2c", 0.25, 0.25, 0.8367], ["F", "2b", 0.75, 0.25, 0.5]], "relaxed_in": "r²SCAN", "starting_structure": "a calculated one, made by putting other elements into a structure from the Materials Project or the Crystallography Open Database and relaxing it with the learned potential PET-OMat"}, "ground_state": {"method": "r²SCAN", "program": "dft", "energy_above_hull_meV_per_atom": 0, "magnetic_order": "none"}, "notes_on_the_results": {"notes": ["With an eighth of the points on the mesh for the Fermi surface, λ comes out 2% lower. The full mesh's density of states is within 3% of the converged one. The phonons' own mesh wasn't refined. At q = (0, 0, 0.5), q = (0.5, 0, 0.5) and q = (0.5, 0.5, 0.5) in the reciprocal axes of the cell that is given, where a distortion would double the primitive cell, the phonons are merely interpolated, so an instability there could be missed."]}, "run_times": {"this_property": ["r²SCAN single point, 2 runs (8 atoms): 8 s (64 k-points) and 19 s (648 k-points) on 4 vCPUs (Intel Xeon).", "r²SCAN relaxation (8 atoms, 294 k-points, 5 steps): 22 s on 4 vCPUs (Intel Xeon).", "r²SCAN relaxation (8 atoms, 648 k-points, 5 steps): 13 s on 16 vCPUs (Intel Xeon).", "r²SCAN DFPT electron–phonon coupling with its ground state, Boltzmann resistivity and Eliashberg equations (8 atoms, 216 k-points, 8-point q-mesh, 4,096-point fine k- and q-mesh): 50 min on 16 vCPUs (Intel Xeon).", "Together these used 14 vCPU-hours."]}}